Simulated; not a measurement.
{"step": "CHCHCHCCH* → CHCCHCHC* + H*", "face": "NbSi₂(10-12)", "about": "Part of a network of reactions for the thermal atomic layer deposition of NbSi2 on itself. The slab was cut from the crystal at rev-vdW-DF2's lattice (a = 4.810, c = 6.607 Å), and is 7.6 Å thick, with its lowest 52% of atoms held and Si outermost. In rev-vdW-DF2 it had the lowest surface energy, by only 1 to 3%, of 24 endings of 6 low-index faces that aren't polar, each in its smallest cell, at chemical potentials midway between those of the film's equilibria with its two neighbouring solids. In rev-vdW-DF2's tests of this slab with Cl, CO and an adatom, a finer k-mesh than the energies' moved an energy of adsorption by up to 0.006 eV (0.5%), a wider cell (where the site was the same) by 0.01 eV (1.0%), and more held layers by 0.03 eV (2.5%), where the percentages are of those energies' mean size.", "method": "Plane-wave PAW DFT in our DFT code. rev-vdW-DF2 made the structures and vibrations, from starts that learned potentials proposed, and r²SCAN+rVV10, optB88-vdW and RPBE are single points on those structures. optB88-vdW is close kin to rev-vdW-DF2, so their agreement shows little, and RPBE has no dispersion, so it binds large fragments too weakly. A star marks what is adsorbed. Each fragment is alone in its cell on a clean face, where a film that grows is crowded and rough. Energies are electronic, with no zero-point energy unless they say so. The slab is Nb27Si60, with its lowest 45 atoms held, in a cell of 1.53 nm² by 25 Å, with a dipole correction. Its k-mesh is 2×2 shifted for structures and 3×3 shifted for energies, which are extrapolated from a Gaussian smearing of 0.2 eV. Each energy had a search for lower electronic states. rev-vdW-DF2's also tested for a magnet, and the other methods have spin only where it found one. Wavenumbers are with the slab held still, so by the reduced mass the stretch of a bond to one of its atoms is too low, by up to about half where that atom is much the lighter. Reactants and products are each at their lowest found, and apart, from runs that aren't among those timed here. Atoms count as bonded within 1.22 times the sum of their covalent radii plus 0.1 Å, and hollows of different stacking aren't told apart.", "search": "The learned potential PET-MAD began 18 scans and 40 guesses with the bonds half made, and refined the lowest, which it also tried at 24 other places. Another learned potential climbed from 32 copies of the lowest tops. DFT tried 1 of the lowest paths, and a lower one may exist. Moves between sites and conformers are taken to be faster than the step. One calculator jumped between all these structures, which is the likely cause of any warning on its trajectory's energy.", "known_errors": ["Against 15 barriers of small molecules on Ru, Rh, Ir and NiAl, derived from measurements (three are those of functionals that match molecular beams, one of them RPBE), the mean absolute error was 0.41 eV (46% of the mean size) in rev-vdW-DF2, 0.50 (55%) in r²SCAN+rVV10, 0.35 (39%) in optB88-vdW and 0.16 (18%) in RPBE. On average rev-vdW-DF2 put the 7 from the gas 0.56 eV (77%) too low, the 5 splittings on the surface 0.29 eV (31%) too low and the 3 recombinations 0.28 eV (22%) too high. In rev-vdW-DF2, 29 differences between them of over 0.2 eV (0.87 on average) were 58% off, and 86% had the right sign. So rev-vdW-DF2 missed our pass mark (0.2 eV and 25%, with differences under 50% off and 85% right in sign). RPBE met it. Trends between faces are barely tested. No measured case had a halogen, a precursor or a large ligand, or was on Mo or a silicide.", "A random 162 steps were searched again on PET-MAD alone, about three times as hard and from another seed. In rev-vdW-DF2 its top was over 0.1 eV lower (about 14% of a typical barrier) in 24, and that much higher in 11. Only 10 of the lower ones were converged saddles that lead to the products, and those were at most 0.5 eV lower.", "As a test of the program alone, VASP made r²SCAN+rVV10 single points on the same structures for 1099 steps of smaller fragments without spin. Its barriers differed from our DFT code's by a mean 0.004 eV (0.6% of their mean size), and by at most 0.03."], "outcome": "The top is a saddle that was converged on DFT's forces, with a negative curvature along its mode. DFT relaxations from its two sides gave the structures before and after it. Those could stop at 0.05 eV/Å, so either may be a shelf and no true minimum.", "top_above_the_reactants_eV": {"rev-vdW-DF2": 0.85, "r²SCAN+rVV10": 0.91, "optB88-vdW": 0.98, "RPBE": 1.04, "range": "0.19 eV, 20% of their mean size (0.13 eV without RPBE)"}, "reaction_energy_eV": {"rev-vdW-DF2": 0.07, "r²SCAN+rVV10": -0.04, "optB88-vdW": 0.15, "RPBE": 0.21, "range": "0.25 eV, 213% of their mean size (0.19 eV without RPBE)", "signs": "differ"}, "rates": {"about": "By transition-state theory, at kT/h over the highest in free energy of the top and the two sides, with no tunnelling, diffusion or count of equivalent paths. Where two fragments meet, a constant is per site, and is to be multiplied by both coverages. The adsorbate's atoms vibrate harmonically on a rigid slab, with imaginary modes and those under 50 cm⁻¹ raised to that, which understates the entropy of what is loosely bound.", "°C": [200, 300, 400], "forward": {"rev-vdW-DF2_zero_point_change_to_the_top_eV": -0.17, "rev-vdW-DF2_prefactor_over_the_top_at_300_°C_per_s": "7.9e+12", "log10_rate_constant_per_s": {"rev-vdW-DF2": [5.6, 6.9, 7.9], "r²SCAN+rVV10": [5.0, 6.4, 7.5], "optB88-vdW": [4.2, 5.8, 6.9], "RPBE": [3.7, 5.3, 6.5], "range": [1.9, 1.6, 1.4], "range_without_RPBE": [1.4, 1.1, 1.0]}}, "backward": {"rev-vdW-DF2_zero_point_change_to_the_top_eV": -0.03, "rev-vdW-DF2_prefactor_over_the_top_at_300_°C_per_s": "9.4e+12", "log10_rate_constant_per_s": {"rev-vdW-DF2": [4.9, 6.4, 7.4], "r²SCAN+rVV10": [3.2, 4.9, 6.2], "optB88-vdW": [4.4, 6.0, 7.1], "RPBE": [4.5, 6.0, 7.1], "range": [1.7, 1.5, 1.2], "range_without_RPBE": [1.7, 1.5, 1.2]}}}, "in_rev-vdW-DF2": {"apart": {"CHCHCHCCH*": "C to 1 Nb and 1 Si (×3); C to 1 Nb", "CHCCHCHC*": "C to 2 Nb and 1 Si; C to 1 Nb; C to 1 Si; C to 1 Nb and 1 Si (×2)", "H*": "H to 1 Nb and 1 Si"}, "along_the_path": {"before": {"eV_against_the_top_on_the_structures_mesh": -0.69, "parting_C8–H9_Å": 1.12, "bonded": "C to 1 Nb and 1 Si; C to 2 Nb and 1 Si (×2); C to 1 Nb (×2); H to 1 Nb"}, "top": {"eV_against_the_top_on_the_structures_mesh": 0.0, "parting_C8–H9_Å": 1.54, "bonded": "C to 1 Nb and 1 Si (×2); C to 1 Nb (×2); C to 2 Nb and 1 Si; H to 1 Nb"}, "after": {"eV_against_the_top_on_the_structures_mesh": -0.43, "parting_C8–H9_Å": 2.4, "bonded": "C to 1 Nb and 1 Si (×2); C to 1 Nb (×2); C to 2 Nb and 1 Si; H to 1 Nb and 1 Si"}}, "at_the_top": {"bonds_to_the_slab_Å": {"C1–Si(s)": [1.87], "C1–Nb(s)": [2.3], "C3–Si(s)": [1.92], "C3–Nb(s)": [2.6], "C4–Nb(s)": [2.52], "C6–Nb(s)": [2.41], "C8–Si(s)": [1.91], "C8–Nb(s)": [2.19, 2.35], "H9–Nb(s)": [1.89]}, "own_bonds_Å": {"C1–H2": 1.1, "C1–C3": 1.44, "C3–C4": 1.42, "C4–H5": 1.09, "C4–C6": 1.43, "C6–H7": 1.1, "C6–C8": 1.43}, "bader_charge_e": -3.09, "bader_charges_e": {"C1": -0.98, "H2": 0.06, "C3": -0.73, "C4": -0.12, "H5": 0.05, "C6": -0.13, "H7": 0.04, "C8": -1.15, "H9": -0.12}, "work_function_eV": {"clean": 4.98, "with_it": 4.57}, "d_band_centre_of_the_bonded_atoms_when_clean_eV": 0.61, "largest_move_of_a_slab_atom_Å": 0.57, "wavenumbers_cm-1": "1116i 236 258 316 378 404 442 455 521 568 604 653 696 762 807 866 1008 1055 1107 1150 1246 1342 1389 1586 3016 3025 3052", "structure_Å": "C1 0.00 0.00 1.12; H2 0.59 -0.27 2.00; C3 -0.56 1.32 0.97; C4 -0.16 2.56 1.52; H5 0.68 2.68 2.22; C6 -0.97 3.67 1.15; H7 -0.81 4.66 1.61; C8 -2.02 3.42 0.23; H9 -2.35 4.92 0.06; Nb(s) 1.39 0.11 -0.71; Si(s) -1.02 -1.20 0.11; Nb(s) -0.04 2.99 -0.96; Si(s) -2.22 1.53 0.04; Nb(s) -3.05 4.21 -1.55"}}, "run_times": ["a search for a fragment's poses with the learned potential PET-MAD (96 atoms): 918 s on 16 vCPUs (Intel Xeon).", "a search for a step's saddles with the learned potential PET-MAD (96 atoms): 716 s on 16 vCPUs (Intel Xeon).", "rev-vdW-DF2 search for a saddle and its ends in our DFT code, with the learned potential PET-MAD choosing the steps (96 atoms): 304 s on 16 vCPUs (AMD EPYC).", "rev-vdW-DF2 relaxation of a slab in our DFT code (87 atoms): 33 s on 16 vCPUs (AMD EPYC).", "rev-vdW-DF2 single point on a slab in our DFT code, with a search for lower electronic states, 3 runs (87 to 96 atoms): 16 to 204 s each on 16 vCPUs (AMD EPYC).", "r²SCAN+rVV10 single point on a slab in our DFT code, with a search for lower electronic states, 2 runs (87 to 96 atoms): 89 to 136 s each on 16 vCPUs (AMD EPYC).", "optB88-vdW single point on a slab in our DFT code, with a search for lower electronic states, 2 runs (87 to 96 atoms): 48 to 71 s each on 16 vCPUs (AMD EPYC, Intel Xeon).", "RPBE single point on a slab in our DFT code, with a search for lower electronic states, 2 runs (87 to 96 atoms): 24 to 35 s each on 16 vCPUs (AMD EPYC).", "searches for saddles and their ends with a learned potential, and not DFT (96 atoms): 21 s on one shared H100.", "rev-vdW-DF2 force constants of an adsorbate by finite differences in our DFT code, 2 runs (96 atoms): 465 to 482 s each on 16 vCPUs (AMD EPYC)."]}